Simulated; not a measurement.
{"formula": "Pt5Cu2Ga", "space_group": "Pbam", "property": "orbital make-up of the electronic states", "method": {"name": "r²SCAN, with Löwdin's projections of the states", "program": "our DFT code", "known_error": "In our tests on 61 crystals, our DFT code and VASP agreed within 0.05 eV on a centre and 1 point on a share nine times in ten, but another choice of orbitals often changes a share by 10 to 60% of itself, and typically moves a centre by 0.1 eV, or by 0.3 for an early metal's d and 0.7 for a metal's p."}, "notes": ["Our DFT code projects the states on free atoms' orbitals, made orthogonal by Löwdin's method, and our own script averages over energy, so counts and shares are approximate.", "A shell's centre is the mean energy of the middle 80% of its filled states, over all its element's atoms, and its marks are the means around their 10% and 90% points. Its count includes its share of the bonds, so a formally empty shell has one too.", "Energies are from the Fermi level, and states are counted down to −12 eV, or −17 for Ga 4s and Ga 4p. A shell may have gaps between its marks, so its centre is a mean and needn't be a level. Weight in a distant band can pull a mark far out, and the centre too.", "Densities of states are of both spins, and are converged to about 5%, except beside narrow peaks and in dips. Those at the Fermi level are averaged over about 0.1 eV, so beside a steep edge they take in its tail.", "The rest of the states lies in shells that aren't named, such as most elements' outer s, or in no orbital, as between the atoms. Most metals' empty p shells aren't projected on, so their neighbours' counts and shares take in part of that weight.", "These states are calculated without spin–orbit coupling, which would split Pt 5d."], "structure": {"cell": {"a": 5.396, "b": 10.693, "c": 3.942}, "sites": [["Pt", "2a", 0, 0, 0], ["Pt", "4g", 0.0391, 0.2579, 0], ["Pt", "4h", 0.2143, 0.6125, 0.5], ["Cu", "4h", 0.2094, 0.8659, 0.5], ["Ga", "2c", 0, 0.5, 0]], "relaxed_in": "r²SCAN", "starting_structure": "a calculated one from the Alexandria database"}, "values": {"filled_shells": {"Pt 5d": {"electrons_per_atom": 9.1, "centre_eV": -3.29, "lower_mark_eV": -5.8, "upper_mark_eV": -0.8}, "Cu 3d": {"electrons_per_atom": 9.7, "centre_eV": -2.44, "lower_mark_eV": -4.3, "upper_mark_eV": -1.0}, "Ga 4s": {"electrons_per_atom": 1.2, "centre_eV": -7.73, "lower_mark_eV": -9.8, "upper_mark_eV": -2.2}, "Ga 4p": {"electrons_per_atom": 2.3, "centre_eV": -4.78, "lower_mark_eV": -7.5, "upper_mark_eV": -1.4}}, "states_at_the_fermi_level_per_eV_per_atom": 0.56, "mean_states_per_eV_per_atom_in_ranges_from_the_fermi_level": {"−1.5 to 0 eV": 1.18, "−0.3 to 0 eV": 0.55, "0 to 0.3 eV": 0.54, "0 to 1.5 eV": 0.31}, "shares_at_the_fermi_level_percent": {"Pt 5d": 66, "Cu 3d": 14, "Ga 4p": 6, "Ga 4s": 2, "the rest": 13}, "states_at_the_fermi_level_per_eV_per_atom_of_its_element": {"Pt 5d": 0.59, "Cu 3d": 0.3, "Ga 4s": 0.068, "Ga 4p": 0.27}}, "ground_state": {"method": "r²SCAN", "program": "our DFT code", "energy_above_hull_meV_per_atom": 16, "magnetic_order": "none"}, "notes_on_the_results": {"notes": ["Within 1.5 eV of the Fermi level the density of states, per eV and atom and averaged over about 0.1 eV, is highest (1.92) at −0.75 eV. Within 1.5 eV of the Fermi level it is lowest (0.16) at +1.25 eV."]}, "run_times": {"this_property": ["Our DFT code, r²SCAN single point with density of states (16 atoms, 252 k-points, 1,224-point k-mesh for the density of states): 1.9 min on 16 vCPUs (Intel Xeon)."]}}